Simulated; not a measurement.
{"formula": "Mg2Si2As3P", "space_group": "C2", "property": "self-trapping of a carrier as a small polaron", "of": {"carrier": "hole"}, "method": {"name": "r²SCAN supercell at one k-point, searched from several distortions in PBEsol, with the carrier's self-interaction avoided by taking its energy from an orbital of the distorted, neutral cell and its forces from a run with a twentieth of it", "program": "VASP 6.6.1, with our DFT code for the permittivities", "known_error": "In 34 cases in oxides and halides, of which only three were free holes, it agreed with measurement on whether a carrier traps itself."}, "notes": ["The supercell has 48 atoms, and its images lie 10.7 Å apart. In that cell, at one mean-value k-point, away from Γ, VASP relaxed three starting distortions with PBEsol, in which none bound the hole, and then the likeliest of them with r²SCAN. In r²SCAN, at that k-point, the undistorted cell's highest filled orbital is 75% on As and 16% on P, counting only what lies within spheres about the atoms.", "A starting distortion around a single atom was calculated for As and P, and for no other element.", "Only a few of the crystal's bonds and sites were distorted, so a trap elsewhere isn't ruled out.", "The remaining notes are on the crystal's structure and ground state.", "The gap in r²SCAN is typically 20 to 30% too narrow, by our tests."], "values": {"trapping_energy_eV": 0.0}, "structure": {"cell": {"a": 12.021, "b": 5.885, "c": 5.848, "beta": 118.53}, "sites": [["Mg", "4c", 0.1212, 0, 0.8647], ["Si", "4c", 0.123, 0.4879, 0.3784], ["As", "2a", 0, 0.7034, 0], ["As", "4c", 0.2501, 0.7409, 0.7149], ["P", "2b", 0, 0.2853, 0.5]], "relaxed_in": "r²SCAN", "starting_structure": "a calculated one from the Open Quantum Materials Database"}, "ground_state": {"method": "r²SCAN", "program": "our DFT code", "energy_above_hull_meV_per_atom": 2, "magnetic_order": "none"}, "notes_on_the_results": {"notes": ["No self-trapped hole was found. From the likeliest starting structure it spread too far to count as localised in both functionals, even when the forces that it exerts on the atoms were artificially increased. So the trapping energy is given as 0. A large polaron, wider than the cell, isn't ruled out."]}, "run_times": {"this_property": ["Our DFT code, r²SCAN single point (8 atoms, 60 k-points): 12 s on 4 vCPUs (Intel Xeon Platinum 8259CL).", "Our DFT code, r²SCAN DFPT Γ-point phonons, permittivity and Born charges with their ground state (8 atoms, 75 k-points, further k-points of its own for the field's response): 75 s on 4 vCPUs (Intel Xeon 6975P-C).", "pydefect, finite-size charge corrections: 3 s on 4 vCPUs (AMD EPYC)."]}}